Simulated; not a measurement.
{"formula": "Pd7SnSb2Te2", "space_group": "I4/mmm", "property": "plasma frequency and Fermi velocity", "method": {"name": "r²SCAN", "program": "The DFT code and BoltzTraP2 26.3.1", "known_error": "In our tests on 28 metals, its plasma frequencies missed the measured ones by 13% in the median and were mostly too high, most of all in the magnets Fe and FeSn, at 1.7 and 2.6 times the measured."}, "notes": ["BoltzTraP2 interpolated the bands from 218 irreducible k-points. The sums over the Fermi surface are at 300 K, without spin–orbit coupling. The plasma frequency is Drude's, unscreened. All electrons are taken to have one mean free path λ, which isn't calculated. Correlations that make electrons heavier are left out."], "structure": {"cell": {"a": 3.984, "c": 31.144}, "sites": [["Pd", "2a", 0, 0, 0], ["Pd", "4e", 0, 0, 0.2034], ["Pd", "8g", 0, 0.5, 0.0652], ["Sn", "2b", 0, 0, 0.5], ["Sb", "4e", 0, 0, 0.1199], ["Te", "4e", 0, 0, 0.2899]], "relaxed_in": "r²SCAN", "starting_structure": "a calculated one from the Alexandria database"}, "values": {"plasma_frequency_eV": 4.43, "rms_fermi_velocity_1e5_m_per_s": 6.39, "resistivity_times_mean_free_path_1e-16_ohm_m2": 18.9, "lowest_plasma_frequency_eV": 1.65, "highest_plasma_frequency_eV": 5.3, "resistivity_times_mean_free_path_along_best_axis_1e-16_ohm_m2": 13.7, "resistivity_times_mean_free_path_along_worst_axis_1e-16_ohm_m2": 81.2}, "ground_state": {"method": "r²SCAN", "program": "dft", "energy_above_hull_meV_per_atom": 36, "magnetic_order": "none"}, "notes_on_the_results": {"notes": ["The plasma frequency is 5.30 eV in the ab plane and 1.65 along c, with a root mean square of 4.43. On their own k-mesh, these sums have 0.38 states per eV and atom at the Fermi level.", "The resistivity times λ is 13.7 × 10⁻¹⁶ Ω m² in the ab plane and 81.2 along c, with a harmonic mean of 18.9."]}, "run_times": {"this_property": ["r²SCAN single point with band energies (12 atoms, 200 k-points, bands at 40 k-points): 36 s on 4 vCPUs (Intel Xeon).", "r²SCAN single point with band energies, 4 runs (12 atoms, 200 k-points): from 19 s (bands at 119 k-points) to 54 s (bands at 320 k-points) on 16 vCPUs (Intel Xeon), summing to 2.5 min.", "BoltzTraP2, band interpolation and Boltzmann transport, 3 runs (12 atoms): from 4 s (9 bands, 40 irreducible k-points) to 6 s (10 bands, 218 irreducible k-points) on 4 vCPUs (Intel Xeon), summing to 15 s.", "Together these used 43 vCPU-minutes."]}}